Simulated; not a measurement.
{"formula": "TiPd5Sn", "space_group": "P4/mmm", "property": "Mössbauer parameters", "of": {"nucleus": "119Sn"}, "method": {"name": "r²SCAN", "program": "dft", "known_error": "In our tests its isomer shifts missed 27 measured ones by 0.12 mm/s on average, and its splittings were typically a quarter off, and too large for tin(II)."}, "notes": ["The parameters are for atoms at rest. Velocities are for the γ ray of 23.87 keV. The splitting has the sign of eQVzz, for the excited level's tabulated quadrupole moment Q of −132 mb (Stone, IAEA, INDC(NDS)-0833, 2021).", "The isomer shift is against CaSnO₃ or SnO₂, from the density at the nucleus by a straight line that is fitted to the measured shifts of 27 sites. How well it ranks similar crystals hasn't been tested.", "Spin–orbit coupling is left out, which can move the gradients at and beside Sn. In our tests it moved some heavy elements' by next to nothing, and Bi's in Bi₂Se₃ by over half."], "values": {"sites": {"Sn": {"isomer_shift_mm_per_s": 1.68, "quadrupole_splitting_mm_per_s": 0.66, "Vzz_1e21_V_per_m2": -7.98, "asymmetry": 0, "Vzz_axis": "along c"}}}, "structure": {"cell": {"a": 3.961, "c": 7.401}, "sites": [["Ti", "1a", 0, 0, 0], ["Pd", "1c", 0.5, 0.5, 0], ["Pd", "4i", 0, 0.5, 0.2534], ["Sn", "1d", 0.5, 0.5, 0.5]], "relaxed_in": "r²SCAN", "starting_structure": "a guess, made by putting other elements into a structure that a learned potential had relaxed, and scaling its cell"}, "ground_state": {"method": "r²SCAN", "program": "dft", "energy_above_hull_meV_per_atom": 27, "magnetic_order": "none"}, "notes_on_the_results": {"notes": ["By Löwdin's projections, Sn's valence shell holds 1.40 s and 2.78 p electrons, of which the p orbital along the axis of Vzz holds 0.98 electrons, and the two across it 0.90 each on average. These counts move charge from anions to cations, so they compare only between sites with like neighbours, and to about 0.03 electron. In our tests an imbalance of under 0.2 electron followed the gradient poorly. In a few test crystals an s electron was worth about +3.6 mm/s of shift, and a p electron −0.4."]}, "run_times": {"this_property": ["r²SCAN single point with electric field gradients (7 atoms, 3,388 k-points): 19 s on 16 vCPUs (AMD EPYC).", "r²SCAN single point with electric field gradients (7 atoms, 1,536 k-points): 24 s on 4 vCPUs (AMD EPYC).", "r²SCAN single point (7 atoms, 810 k-points): 23 s on 4 vCPUs (AMD EPYC).", "Together these used 8.2 vCPU-minutes."]}}